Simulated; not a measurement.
{"stack_from_the_bottom_up": "Mo(110) | Lu-terminated LuSi(010)", "subject": "The electrical resistance and the adhesion of a clean, sharp join of two conductors, as at the floor of a via in a chip's wiring.", "series": ["Sharp joins with Mo(110) (what changes is the other conductor, and with it the match of the lattices)", "Sharp joins with Lu-terminated LuSi(010) (what changes is the other conductor, and with it the match of the lattices)"], "method": {"structure": "Plane-wave PAW r²SCAN in our DFT code, at 0 K, with a smooth cutoff centred on 450 eV and no spin–orbit coupling. The slab has 87 atoms and 63 Å², with vacuum beyond it and a dipole correction. Its crystals share one plane lattice, at which each bulk was relaxed along the normal. Each lead's outer planes keep that bulk's spacing, and the upper ones move as one block. The rest was relaxed with 12 k-points in the plane and 0.2 eV of Gaussian smearing, without spin.", "search": "The learned potentials PET-MAD-XS and PET-MAD proposed forms, in 360 relaxations and short anneals. Those varied each crystal's translation and twin, and the number of each lead's atoms at its face (by whole formula units), which come from or go to its bulk. 2 of 2 independent searches ended within 0.01 J/m² of PET-MAD's lowest. r²SCAN relaxed 3 forms, and a further search followed. It held a compound lead's face at a fixed, higher count of atoms, in 3 separate runs on the same potentials, with 150 relaxations and anneals in all. Added atoms could reach further out by their own volume, but forms whose first layers mixed were set aside. Searches like the first, with that room, went on from its lowest forms for 360 more. r²SCAN relaxed 10 new forms, and the lowest of all that kept both leads' crystals whole is given. The faces, their terminations and orientation, and the repeat were chosen, and not searched. The interfaces were kept sharp, so mixing and reaction weren't tried.", "resistance": "Landauer transmission at zero bias between two semi-infinite perfect crystals, from plane-wave PAW DFT in our DFT code, in r²SCAN, PBEsol and LAK (the meta-GGA of Lebeda, Aschebrock and Kümmel), all on one structure. The junction's potential comes from a slab of 180 atoms, with about 15 Å or more of each crystal, k-points that span 38 Å or more, a Gaussian smearing of 0.1 eV and no search for lower electronic states. Each crystal's potential comes from a bulk run of its own. The plane waves fade out smoothly around 450 eV in r²SCAN, 300 eV in PBEsol and 570 eV in LAK. The conductance per area, G, is averaged over the electrons' energies at 300 K, with the atoms at rest, and is summed over 74 inequivalent k-points in r²SCAN, on a fixed mesh of 12×12. With G₁ and G₂ the perfect crystals' ballistic conductances, the specific resistance is 1/G − (1/G₁ + 1/G₂)/2, a formula that takes the arriving electrons' directions to be randomised. 1 fΩ m² is 10⁻¹⁵ Ω m².", "adhesion": "The work of adhesion parts two materials. A bare lead is left with a perfect, pure face, for which any atoms come from or go to its bulk. Each half keeps the stack's plane lattice, and was shaken and relaxed by r²SCAN, with no search for reconstructions. The energies are single points with 28 k-points and 0.15 eV of smearing, extrapolated to none, each with a search for lower electronic states, which tries other magnetic orders in r²SCAN only. PBEsol and RPBE use r²SCAN's structures, scaled evenly to their own mean volume of the two leads."}, "checks_and_errors": {"resistance": "This method missed its lab check. On sharp joins of 27 pairs of elemental metals, the main method differed from the resistances measured in cold, mostly sputtered multilayers by a factor of 1.8 on average, with 16 too high, and several off by over threefold. A magnet counted by a quarter of the sum of its two spins' resistances. Without the 4 pairs that mix most in those samples the mean factor was 1.6. Where two pairs' measurements differ by over 75%, it ordered them rightly 83% of the time. Through a layer of h-BN it was many orders of magnitude under the one measurement, whose transferred sheet may not have been in clean contact. We found no usable measurement for a conducting liner, a residue or a compound's join. As a second code, SIESTA with TBtrans repeated 88 of our smaller junctions in PBEsol, on the same structures and by the same formula. Of those, 53 had a liner or residue, and 81 were drawn at random. It gave no result on 2 more. It hadn't finished 2 more. Our DFT code's whole resistance differed from SIESTA's by a median 1.9%, and by at most 17%.", "adhesion": "Works of adhesion missed our lab check, on 12 similar pairs, nearly all with Cu. Clean cells at 0 K differed from the measurements, most of which were made hot, by 99% of their size on average (10 too high).", "our_tests_of_these_stacks": "In 12 stacks, longer leads with refined k-points moved the resistance by under 4%, but by 9% through graphene. In eight, denser k-points moved the work by under 1%. Relaxing 4 Å more of each lead moved the work by up to 3%, and the resistance by up to 4% in six joins and by 5, 9 and 21% through three crystalline films. In 12 joins drawn at random, a search of twice the effort from another seed found a form over 0.01 J/m² lower once, by 0.02 J/m². Another orientation can change both values far more. ", "limits": "A real join is often rough, mixed or contaminated. A small repeat has no widely spaced misfit dislocations, and fixes the crystals' orientation and strain."}, "layers_in_r²SCAN": {"lower Mo": {"crystal": "bcc", "surface_cells": 9, "principal_strains_in_the_plane_percent": [0.5, -1.4], "strain_along_the_normal_percent": 0.4}, "upper LuSi": {"crystal": "CrB type", "axes_of_its_indices_A": [4.1, 10.2, 3.7], "surface_cells": 4, "principal_strains_in_the_plane_percent": [1.5, -0.5], "strain_along_the_normal_percent": -0.1, "least_angle_between_its_closest_rows_and_those_of_the_crystal_below_deg": 19}, "atoms_added_to_the_lower_and_the_upper_lead's_perfect_face": [0, 2]}, "resistance": {"by_method": {"r²SCAN": {"specific_resistance_fOhm_m2": 4.96, "conductance_per_fOhm_m2": 0.1427, "perfect_crystal's_ballistic_conductance_per_fOhm_m2": {"lower Mo": 1.16, "upper LuSi": 0.31}, "percent_of_channels_reflected": {"lower Mo": 87.7, "upper LuSi": 54.0}, "percent_that_must_reflect_for_want_of_a_channel_at_the_same_wavevector_of_this_cell": {"lower Mo": 73.0, "upper LuSi": 1.0}, "change_in_the_resistance_on_every_other_k_point_percent": -3.0}, "PBEsol": {"specific_resistance_fOhm_m2": 4.43, "conductance_per_fOhm_m2": 0.1567, "perfect_crystal's_ballistic_conductance_per_fOhm_m2": {"lower Mo": 1.21, "upper LuSi": 0.324}, "percent_of_channels_reflected": {"lower Mo": 87.1, "upper LuSi": 51.6}, "percent_that_must_reflect_for_want_of_a_channel_at_the_same_wavevector_of_this_cell": {"lower Mo": 73.0, "upper LuSi": 0.0}, "change_in_the_resistance_on_every_other_k_point_percent": -2.3}, "LAK": {"specific_resistance_fOhm_m2": 5.24, "conductance_per_fOhm_m2": 0.1369, "perfect_crystal's_ballistic_conductance_per_fOhm_m2": {"lower Mo": 1.12, "upper LuSi": 0.309}, "percent_of_channels_reflected": {"lower Mo": 87.7, "upper LuSi": 55.7}, "percent_that_must_reflect_for_want_of_a_channel_at_the_same_wavevector_of_this_cell": {"lower Mo": 72.0, "upper LuSi": 0.0}, "change_in_the_resistance_on_every_other_k_point_percent": -2.4}}, "range_across_methods_as_percent_of_their_mean": 16.7, "what_it_adds_to_a_via_of_10_by_10_nm_in_r²SCAN_ohm": 49.6, "specific_resistance_if_the_join_scattered_every_electron_at_random_from_r²SCAN's_leads_fOhm_m2": 2.04}, "adhesion": {"lower Mo | upper LuSi": {"work_of_adhesion_J_m2": {"r²SCAN": 2.65, "PBEsol": 2.77, "RPBE": 2.23}, "work_functions_of_the_parted_faces_in_r²SCAN_eV": {"lower half": 4.57, "upper half": 2.51}}}, "with_copper_for_comparison": {"Cu(111) | Mo(110)": {"specific_resistance_fOhm_m2": {"r²SCAN": 1.46, "PBEsol": 1.39, "LAK": 1.53}, "work_of_adhesion_J_m2": {"r²SCAN": 3.58, "PBEsol": 3.82, "RPBE": 2.85}}, "Cu(111) | Lu-terminated LuSi(010)": {"specific_resistance_fOhm_m2": {"r²SCAN": 3.06, "PBEsol": 2.93, "LAK": 3.08}, "work_of_adhesion_J_m2": {"r²SCAN": 2.26, "PBEsol": 2.44, "RPBE": 1.79}}}, "bonds_and_charges_in_r²SCAN": {"lower Mo | upper LuSi": {"spacing_of_the_two_first_layers_A": 1.82, "their_ranges_of_heights_A": [0.21, 0.16], "pairs_of_the_two_materials": {"Mo-Si": {"shortest_A": 2.37, "within_3.07_A": {"per_nm2": 22.4, "mean_A": 2.59}}, "Mo-Lu": {"shortest_A": 3.12, "within_3.48_A": {"per_nm2": 22.4, "mean_A": 3.26}}}, "atoms_at_the_interface": {"lower Mo": {"Mo": {"atoms": 9}}, "upper LuSi": {"Si": {"atoms": 4}}}}, "the leads' deeper relaxed planes": {"lower Mo": {"Mo": {"atoms": 18}}, "upper LuSi": {"Si": {"atoms": 8}, "Lu": {"atoms": 8}}}}, "notes": ["The given form has 2 atoms added to the upper LuSi's perfect face. That takes diffusion, so a real interface needn't reach it. So PBEsol finds the two about tied. ", "The upper LuSi is Lu-terminated as cut and when bare, but here its first layer is 4 Si.", "The first layer of a lead with added atoms, whose spacing is given, ends at the widest gap in height that begins within 1 Å of its outermost atom."], "structure": {"about": "The relaxed slab. Its first 18 atoms and its next 16 are perfect crystal, which the lower and the upper lead continue.", "cell_A": [[7.607, 0.0, 0.0], [0.0, 8.2283, 0.0], [0.0, 0.0, 36.0]], "atoms_A": [["Mo", 5.071, 4.571, 8.736], ["Mo", 0.0, 5.486, 8.736], ["Mo", 2.536, 6.4, 8.736], ["Mo", 5.071, 7.314, 8.736], ["Mo", 0.0, 0.0, 8.736], ["Mo", 2.536, 0.914, 8.736], ["Mo", 5.071, 1.828, 8.736], ["Mo", 0.0, 2.743, 8.736], ["Mo", 2.536, 3.657, 8.736], ["Mo", 6.339, 3.657, 6.5], ["Mo", 1.268, 4.571, 6.5], ["Mo", 3.804, 5.486, 6.5], ["Mo", 6.339, 6.4, 6.5], ["Mo", 1.268, 7.314, 6.5], ["Mo", 3.804, 0.0, 6.5], ["Mo", 6.339, 0.914, 6.5], ["Mo", 1.268, 1.828, 6.5], ["Mo", 3.804, 2.743, 6.5], ["Si", 0.791, 2.664, 25.807], ["Si", 0.791, 6.778, 25.807], ["Si", 4.594, 2.664, 25.807], ["Si", 4.594, 6.778, 25.807], ["Lu", 6.496, 4.721, 26.437], ["Lu", 6.496, 0.606, 26.437], ["Lu", 2.693, 4.721, 26.437], ["Lu", 2.693, 0.606, 26.437], ["Lu", 0.791, 2.664, 28.681], ["Lu", 0.791, 6.778, 28.681], ["Lu", 4.594, 2.664, 28.681], ["Lu", 4.594, 6.778, 28.681], ["Si", 6.496, 4.721, 29.31], ["Si", 6.496, 0.606, 29.31], ["Si", 2.693, 4.721, 29.31], ["Si", 2.693, 0.606, 29.31], ["Mo", 1.195, 7.339, 15.378], ["Mo", 3.776, 0.011, 15.546], ["Mo", 6.288, 0.913, 15.422], ["Mo", 1.357, 1.813, 15.345], ["Mo", 3.84, 2.734, 15.558], ["Mo", 6.398, 3.618, 15.38], ["Mo", 1.297, 4.604, 15.509], ["Mo", 3.785, 5.502, 15.356], ["Mo", 6.303, 6.374, 15.489], ["Mo", 2.52, 6.406, 13.186], ["Mo", 5.071, 7.317, 13.233], ["Mo", 7.575, 0.007, 13.193], ["Mo", 2.565, 0.897, 13.221], ["Mo", 5.054, 1.835, 13.238], ["Mo", 0.029, 2.737, 13.19], ["Mo", 2.541, 3.66, 13.226], ["Mo", 5.079, 4.562, 13.186], ["Mo", -0.004, 5.486, 13.215], ["Mo", 3.804, 5.487, 10.978], ["Mo", 6.338, 6.398, 10.978], ["Mo", 1.266, 7.314, 10.977], ["Mo", 3.806, 0.004, 10.984], ["Mo", 6.334, 0.915, 10.982], ["Mo", 1.274, 1.83, 10.978], ["Mo", 3.803, 2.737, 10.984], ["Mo", 6.338, 3.655, 10.982], ["Mo", 1.269, 4.571, 10.976], ["Lu", 2.711, 3.982, 18.26], ["Lu", 2.216, 0.748, 18.271], ["Lu", 7.51, 5.386, 18.249], ["Si", 7.316, 8.024, 17.358], ["Si", 0.576, 2.647, 19.548], ["Si", 5.101, 4.563, 17.195], ["Si", 0.909, 0.642, 20.916], ["Si", 0.848, 4.655, 20.832], ["Si", 4.537, 0.552, 20.513], ["Si", 4.845, 4.734, 20.111], ["Lu", 6.345, 2.657, 21.482], ["Lu", 6.533, 6.815, 21.262], ["Lu", 2.875, 2.711, 21.314], ["Lu", 2.727, 6.685, 21.07], ["Lu", 0.786, 0.612, 23.617], ["Lu", 0.801, 4.719, 23.609], ["Lu", 4.563, 0.585, 23.511], ["Lu", 4.598, 4.735, 23.561], ["Si", 6.487, 2.664, 24.259], ["Si", 6.49, 6.777, 24.197], ["Si", 2.706, 2.666, 24.209], ["Si", 2.703, 6.77, 24.168], ["Si", 2.423, 6.441, 17.258], ["Lu", 4.869, 7.08, 18.231], ["Si", 0.33, 2.842, 17.222], ["Lu", 5.483, 2.048, 18.297]]}, "run_times": ["r²SCAN relaxation of a bulk crystal, in our DFT code (1 atoms): 4 s on 8 vCPUs (AMD EPYC).", "r²SCAN relaxation of a bulk crystal, in our DFT code (4 atoms): 19 s on 16 vCPUs (AMD EPYC).", "r²SCAN relaxation of the bulk crystals on their common plane lattice, in our DFT code (4 atoms): 43 s on 16 vCPUs (Intel Xeon).", "search for the stack's forms with the learned potentials PET-MAD-XS and PET-MAD, 4 runs (85 to 87 atoms): 267 to 606 s each on 16 vCPUs (AMD EPYC, Intel Xeon).", "r²SCAN relaxation of the stack, in our DFT code, 3 runs (84 to 85 atoms): 404 to 911 s each on 16 vCPUs (AMD EPYC, Intel Xeon).", "r²SCAN single point of a strained bulk crystal, in our DFT code, 2 runs (1 to 4 atoms): 49 to 65 s each on 16 vCPUs (AMD EPYC, Intel Xeon).", "search at one count of a lead's atoms with the learned potentials PET-MAD-XS and PET-MAD, 3 runs (87 to 89 atoms): 91 to 540 s each on 16 vCPUs (AMD EPYC, Intel Xeon).", "r²SCAN relaxation of the stack, in our DFT code, 6 runs (85 to 87 atoms): 19 to 33 s each on one H100.", "r²SCAN single point, in our DFT code, 5 runs (40 to 87 atoms): 230 to 3,922 s each on 16 vCPUs (AMD EPYC, Intel Xeon).", "r²SCAN relaxation of one of the parted halves, in our DFT code (45 atoms): 318 s on 16 vCPUs (Intel Xeon).", "PBEsol relaxation of a bulk crystal, in our DFT code (1 atoms): 6 s on 8 vCPUs (AMD EPYC).", "PBEsol relaxation of a bulk crystal, in our DFT code (4 atoms): 19 s on 16 vCPUs (AMD EPYC).", "PBEsol single point, in our DFT code, 4 runs (40 to 87 atoms): 277 to 1,938 s each on 16 vCPUs (AMD EPYC, Intel Xeon).", "RPBE relaxation of a bulk crystal, in our DFT code (1 atoms): 6 s on 8 vCPUs (AMD EPYC).", "RPBE relaxation of a bulk crystal, in our DFT code (4 atoms): 24 s on 16 vCPUs (AMD EPYC).", "RPBE single point, in our DFT code, 4 runs (40 to 87 atoms): 299 to 1,455 s each on 16 vCPUs (AMD EPYC, Intel Xeon).", "r²SCAN relaxation of one of the parted halves, in our DFT code (40 atoms): 8 s on one H100.", "PBEsol single point of a strained bulk crystal, in our DFT code (4 atoms): 37 s on 16 vCPUs (Intel Xeon).", "RPBE single point of a strained bulk crystal, in our DFT code (4 atoms): 37 s on 16 vCPUs (Intel Xeon).", "r²SCAN transmission in our DFT code, 2 runs (178 to 180 atoms): 130 to 141 s each on one H100.", "PBEsol transmission in our DFT code, 2 runs (178 to 180 atoms): 75 to 89 s each on one H100.", "LAK transmission in our DFT code, 2 runs (178 to 180 atoms): 144 to 181 s each on one H100."]}